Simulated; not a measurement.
{"material": "amorphous SiO₂/largely crystalline HfO₂ with an oxide layer of 75% Ho and 25% Ti", "family": "dipole layers between amorphous silica and largely crystalline hafnia", "design": {"dopant": "Ti", "codopant": "Ho", "share": 75}, "added_cations_1e14_per_cm2": {"Ho": 5.44, "Ti": 1.81}, "method": "Learned potentials made this structure. NEP89 quenched the two films, and PET-MAD relaxed them, and then, with every mass set to 25 u, melted the middle of the stack at 5000 K, held it at 3200 K for 4.5 ps, cooled it to 1400 K in 9 ps and then to 100 K, and relaxed it. r²SCAN in our DFT code at 500 eV (PAW, Γ point, dipole correction) then relaxed it for up to 12 steps, towards 0.12 eV/Å. Atoms tagged 0 stayed where the potentials put them, and those tagged 2 moved as one body. The undoped stacks' and crystalline oxides' values were calculated beforehand in our DFT code, with the same PAW files. A threshold shift is the vacuum step of a blank, which is the same stack with a layer of HfO₂, less this stack's. The learned potential is poor for open 4f shells, so it melted Y in place of Ho, and only the DFT relaxation tells the two apart. There Ho is trivalent, with its 4f electrons held in the core, so their levels are left out of the gap.", "check_against_measurements": "This method missed its check: for six elements, differences between mean shifts were 0.32 V off, where 0.25 was allowed and predicting no change gives 0.44. That supports a large change's direction, and not its size. The other quantities are unchecked. No measured shift was compared for Ho. Measured with Ti alone, in other stacks: about +0.25 V for 1 nm of its oxide (Maeng et al., Applied Physics Letters 96, 082905, 2010).", "limits": "There is no silicon channel, gate metal or fixed charge, and the layer was put at the interface by hand. The potentials have no explicit long-range electrostatics. PET-MAD's energies favour large dipoles more than r²SCAN's do, so it probably exaggerates differences between layers. The slab's free faces can set its gap. The melt's height is fixed by an assumed volume for each oxide, which the added thickness mostly repeats.", "note": "This is one small glass. Its step scatters from glass to glass by 0.6 to 1.2 V, depending on the layer, so only the mean of many is a prediction. A state's shares are as our DFT code divides it among the atoms, and another division would give other shares.", "caution": "Some of these results are doubtful; see the notes after them.", "zero_of_the_shifts": "The blank only adds HfO₂ to HfO₂, which should shift nothing, yet its vacuum step lies 0.26 ± 0.05 V from that of the stack with no layer, for an unknown cause. So the zero of these shifts is unsure by about that much, and those from the blank were mostly more negative than the measured ones. This layer's mean shift is negative from the blank and positive from the stack with no layer, so the calculation doesn't show which way it moves a threshold.", "threshold_shift_of_all_cells_V": {"mean": -0.199, "standard_error": 0.074, "cells": 127, "mean_from_the_stack_with_no_layer": 0.061}, "r2SCAN": {"vacuum_step_hafnia_less_silica_eV": -1.103, "slab_gap_eV": 3.466, "highest_filled_state_shares": {"Si": 0.0, "O": 0.95, "Hf": 0.05, "Ho": 0.0, "Ti": 0.0}, "lowest_empty_state_shares": {"Si": 0.02, "O": 0.21, "Hf": 0.01, "Ho": 0.01, "Ti": 0.76}, "threshold_shift_V": -0.81, "largest_force_left_eV_per_angstrom": 0.092, "dopants": {"Ho": {"effective_coordination_number": 5.48, "oxygen_bond_angstrom": 2.268, "share_of_its_oxygens_on_Si": 0.48, "share_of_its_oxygens_on_Hf": 0.64}, "Ti": {"effective_coordination_number": 4.38, "oxygen_bond_angstrom": 1.87, "share_of_its_oxygens_on_Si": 0.5, "share_of_its_oxygens_on_Hf": 0.5}}, "Si_O_Si_bridges": 39, "oxygens_on_one_Si": 18, "O_O_bonds": 0}, "structure_from_the_learned_potentials": {"cell_angstrom": [10.5, 10.5, 29.0], "elements": "Si Si O O O O Si Si O Si Si Si O O Si O O O O O Si Si Si O Si Si O O Si Si O Si O O O O O Si Si O O O O O O O O O O O Si O Si O O O Si O O O Si O O O O O O O O Si Si O O O O O O O O Hf Hf O Hf Hf O O Hf O O Hf Hf O O O Hf O O O O O O O Hf O O Hf Hf Hf Hf O O Hf Hf O O O Hf Hf O O O O O O Hf O O Hf Hf O O O O Hf O O Hf O O O Hf O Hf O O Ho Ti O Ho O O O Ho O Ho Ho O Ti O O O O O Ho O", "tags": "010100010111011111010101011000001110111100011011101101011010000110011010122222112222222112211212121211111112222112212221112122121212211111221111111111111111111111111", "positions_angstrom": [[0.085, 1.847, 6.233], [0.989, 8.023, 9.23], [5.733, 1.923, 8.895], [1.485, 3.653, 11.496], [9.48, 2.924, 5.601], [9.494, 8.159, 6.173], [8.336, 3.964, 6.228], [2.68, 0.138, 12.667], [6.788, 7.422, 5.943], [2.959, 3.021, 11.292], [6.906, 2.008, 10.065], [6.761, 10.316, 12.386], [6.843, 3.628, 5.654], [3.987, 3.85, 12.223], [4.587, 8.424, 11.339], [3.301, 0.456, 14.185], [4.138, 7.094, 12.171], [6.216, 1.487, 16.283], [8.656, 5.58, 6.124], [10.084, 1.708, 11.8], [0.212, 9.227, 6.524], [10.443, 3.208, 11.372], [4.4, 2.756, 8.5], [4.408, 9.487, 16.506], [8.275, 7.118, 6.604], [8.806, 7.126, 9.672], [1.111, 8.843, 10.578], [4.267, 8.167, 5.161], [3.259, 9.254, 5.912], [3.869, 7.798, 8.28], [1.657, 8.867, 5.8], [5.261, 3.991, 5.915], [6.978, 8.762, 15.872], [8.108, 5.862, 10.45], [1.113, 10.301, 12.89], [4.216, 2.88, 5.29], [6.073, 8.907, 11.883], [7.824, 1.729, 16.414], [3.945, 6.973, 13.787], [3.543, 3.198, 9.792], [1.594, 2.156, 5.684], [10.28, 0.24, 6.037], [2.362, 7.375, 8.708], [4.624, 8.1, 9.732], [5.976, 0.459, 13.649], [8.092, 7.309, 8.225], [8.351, 1.595, 9.376], [2.884, 1.491, 11.768], [7.118, 3.456, 10.838], [3.715, 9.208, 7.482], [7.91, 4.722, 11.563], [8.681, 8.461, 10.525], [5.203, 6.975, 5.84], [7.446, 5.25, 13.025], [8.313, 3.641, 7.809], [5.025, 8.02, 14.411], [5.434, 8.3, 15.983], [0.012, 2.103, 7.834], [10.383, 6.822, 9.324], [4.516, 6.73, 7.28], [3.172, 1.799, 5.961], [5.078, 5.465, 5.215], [3.427, 1.845, 7.572], [9.406, 4.212, 12.168], [10.032, 3.574, 9.85], [3.462, 0.288, 5.404], [4.916, 3.97, 7.527], [7.446, 4.585, 17.897], [8.037, 3.213, 15.752], [9.313, 2.744, 8.702], [4.064, 4.064, 13.806], [0.502, 9.185, 8.142], [9.972, 6.549, 13.863], [4.191, 4.249, 22.026], [1.714, 2.493, 23.784], [4.523, 5.998, 23.838], [9.773, 2.491, 23.838], [1.715, 5.996, 23.784], [0.197, 9.471, 19.271], [4.236, 6.215, 18.56], [3.08, 9.495, 22.311], [6.963, 9.497, 23.782], [5.668, 7.744, 23.412], [0.417, 4.241, 23.413], [4.191, 0.746, 22.027], [1.663, 7.746, 21.825], [0.416, 7.742, 23.412], [7.983, 5.968, 15.556], [1.673, 9.2, 15.781], [0.419, 0.742, 23.413], [8.331, 9.494, 22.31], [1.03, 1.373, 15.793], [3.712, 1.811, 16.317], [9.443, 0.743, 22.026], [1.255, 0.606, 19.754], [6.914, 7.742, 21.825], [2.776, 7.702, 18.152], [1.714, 9.494, 23.784], [0.17, 5.161, 15.993], [6.965, 5.997, 23.785], [8.713, 0.634, 15.652], [0.301, 2.345, 19.686], [1.32, 3.422, 15.843], [2.741, 9.546, 20.208], [0.305, 5.717, 19.3], [7.021, 7.634, 19.749], [6.934, 4.26, 19.754], [3.08, 5.998, 22.311], [5.666, 0.744, 23.413], [4.522, 9.494, 23.837], [6.961, 2.494, 23.782], [0.703, 7.382, 15.36], [3.973, 2.452, 18.306], [9.774, 5.992, 23.836], [1.663, 4.245, 21.828], [3.566, 9.573, 11.842], [8.33, 2.492, 22.312], [8.331, 5.993, 22.31], [4.52, 2.498, 23.839], [7.702, 9.588, 20.087], [1.996, 3.579, 17.798], [5.227, 3.131, 14.454], [9.441, 4.24, 22.027], [8.064, 1.135, 17.956], [3.081, 2.497, 22.31], [6.913, 0.744, 21.826], [2.804, 5.834, 20.009], [5.666, 4.246, 23.414], [1.369, 4.015, 19.701], [6.911, 4.246, 21.828], [0.2, 7.559, 17.4], [1.663, 0.747, 21.826], [9.442, 7.744, 22.023], [1.181, 7.593, 19.302], [5.082, 0.556, 18.84], [4.535, 4.38, 17.669], [3.895, 9.506, 18.537], [8.207, 5.969, 20.197], [4.192, 7.746, 22.024], [9.773, 9.492, 23.837], [6.925, 0.996, 19.658], [5.217, 8.15, 19.055], [9.18, 4.771, 14.354], [8.083, 7.681, 18.101], [2.456, 7.023, 14.359], [9.978, 10.031, 11.085], [5.016, 1.345, 14.959], [9.674, 8.71, 15.192], [9.192, 5.859, 17.723], [5.677, 5.878, 19.855], [8.319, 10.0, 12.826], [5.221, 6.842, 16.735], [10.088, 0.945, 14.053], [2.909, 2.502, 20.08], [6.213, 4.741, 16.083], [9.026, 9.395, 17.206], [6.644, 0.868, 11.156], [2.439, 0.23, 16.008], [10.394, 3.126, 14.372], [4.635, 5.525, 14.209], [2.431, 0.514, 18.048], [8.062, 2.565, 20.26], [2.661, 3.846, 14.529], [8.039, 7.808, 14.124], [5.651, 2.762, 19.44]]}, "structure_after_r2SCAN": {"cell_angstrom": [10.5, 10.5, 29.0], "elements": "Si Si O O O O Si Si O Si Si Si O O Si O O O O O Si Si Si O Si Si O O Si Si O Si O O O O O Si Si O O O O O O O O O O O Si O Si O O O Si O O O Si O O O O O O O O Si Si O O O O O O O O Hf Hf O Hf Hf O O Hf O O Hf Hf O O O Hf O O O O O O O Hf O O Hf Hf Hf Hf O O Hf Hf O O O Hf Hf O O O O O O Hf O O Hf Hf O O O O Hf O O Hf O O O Hf O Hf O O Ho Ti O Ho O O O Ho O Ho Ho O Ti O O O O O Ho O", "tags": "010100010111011111010101011000001110111100011011101101011010000110011010122222112222222112211212121211111112222112212221112122121212211111221111111111111111111111111", "positions_angstrom": [[0.085, 1.847, 6.233], [0.989, 8.014, 9.225], [5.733, 1.923, 8.895], [1.474, 3.7, 11.488], [9.48, 2.924, 5.601], [9.494, 8.159, 6.173], [8.336, 3.964, 6.228], [2.685, 0.166, 12.552], [6.788, 7.422, 5.943], [2.936, 3.06, 11.229], [6.908, 2.008, 10.044], [6.788, 10.308, 12.332], [6.843, 3.628, 5.654], [4.01, 3.86, 12.129], [4.61, 8.436, 11.287], [3.313, 0.502, 14.054], [4.111, 7.099, 12.068], [6.207, 1.582, 16.218], [8.656, 5.58, 6.124], [10.08, 1.727, 11.73], [0.212, 9.227, 6.524], [10.438, 3.237, 11.342], [4.4, 2.756, 8.5], [4.425, 9.515, 16.366], [8.275, 7.118, 6.604], [8.817, 7.123, 9.659], [1.111, 8.831, 10.573], [4.267, 8.167, 5.161], [3.259, 9.254, 5.912], [3.869, 7.798, 8.28], [1.657, 8.867, 5.8], [5.261, 3.991, 5.915], [6.978, 8.776, 15.693], [8.094, 5.869, 10.416], [1.121, 10.324, 12.791], [4.216, 2.88, 5.29], [6.102, 8.891, 11.849], [7.83, 1.754, 16.281], [3.919, 6.975, 13.68], [3.505, 3.253, 9.734], [1.594, 2.156, 5.684], [10.28, 0.24, 6.037], [2.362, 7.375, 8.708], [4.666, 8.112, 9.689], [6.02, 0.452, 13.602], [8.092, 7.309, 8.225], [8.359, 1.592, 9.371], [2.857, 1.512, 11.64], [7.103, 3.459, 10.801], [3.715, 9.208, 7.482], [7.875, 4.731, 11.518], [8.714, 8.457, 10.516], [5.203, 6.975, 5.84], [7.405, 5.257, 12.974], [8.313, 3.641, 7.809], [4.96, 8.059, 14.282], [5.435, 8.322, 15.828], [0.012, 2.103, 7.834], [10.388, 6.809, 9.305], [4.516, 6.73, 7.28], [3.172, 1.799, 5.961], [5.078, 5.465, 5.215], [3.427, 1.845, 7.572], [9.372, 4.228, 12.111], [10.041, 3.6, 9.819], [3.462, 0.288, 5.404], [4.916, 3.97, 7.527], [7.421, 4.561, 17.711], [8.059, 3.234, 15.601], [9.313, 2.744, 8.702], [4.087, 4.076, 13.707], [0.502, 9.185, 8.142], [9.946, 6.559, 13.745], [4.038, 4.234, 21.818], [1.561, 2.479, 23.575], [4.37, 5.984, 23.629], [9.62, 2.476, 23.63], [1.562, 5.981, 23.576], [0.099, 9.526, 18.999], [4.161, 6.207, 18.357], [2.928, 9.48, 22.102], [6.81, 9.482, 23.574], [5.515, 7.73, 23.204], [0.264, 4.226, 23.205], [4.038, 0.732, 21.818], [1.51, 7.731, 21.617], [0.263, 7.727, 23.204], [7.976, 6.01, 15.451], [1.663, 9.22, 15.636], [0.266, 0.727, 23.205], [8.178, 9.48, 22.102], [1.008, 1.401, 15.639], [3.7, 1.814, 16.164], [9.29, 0.728, 21.817], [1.154, 0.637, 19.533], [6.76, 7.727, 21.617], [2.703, 7.687, 17.926], [1.561, 9.479, 23.575], [0.149, 5.171, 15.871], [6.812, 5.982, 23.577], [8.678, 0.65, 15.493], [0.207, 2.375, 19.418], [1.303, 3.45, 15.684], [2.575, 9.482, 19.985], [0.244, 5.75, 19.112], [6.93, 7.632, 19.544], [6.849, 4.246, 19.546], [2.927, 5.983, 22.103], [5.513, 0.73, 23.205], [4.37, 9.48, 23.629], [6.808, 2.479, 23.574], [0.679, 7.403, 15.223], [3.903, 2.457, 18.138], [9.621, 5.978, 23.627], [1.51, 4.23, 21.619], [3.603, 9.612, 11.75], [8.177, 2.477, 22.103], [8.178, 5.978, 22.102], [4.368, 2.483, 23.63], [7.608, 9.573, 19.913], [1.984, 3.609, 17.625], [5.245, 3.142, 14.351], [9.288, 4.226, 21.818], [8.069, 1.108, 17.804], [2.928, 2.482, 22.102], [6.76, 0.729, 21.618], [2.73, 5.841, 19.821], [5.513, 4.231, 23.206], [1.278, 4.039, 19.501], [6.758, 4.231, 21.619], [0.128, 7.587, 17.224], [1.51, 0.732, 21.617], [9.289, 7.729, 21.815], [1.133, 7.635, 19.117], [4.996, 0.533, 18.697], [4.504, 4.388, 17.467], [3.812, 9.496, 18.357], [8.112, 5.958, 19.986], [4.039, 7.732, 21.816], [9.62, 9.477, 23.629], [6.846, 0.974, 19.459], [5.114, 8.149, 18.904], [9.166, 4.775, 14.262], [8.025, 7.709, 17.922], [2.43, 6.995, 14.248], [9.998, 10.049, 11.021], [5.039, 1.352, 14.872], [9.675, 8.753, 15.027], [9.115, 5.901, 17.574], [5.6, 5.867, 19.639], [8.353, 10.016, 12.737], [5.228, 6.864, 16.584], [10.085, 0.963, 13.939], [2.796, 2.49, 19.898], [6.207, 4.769, 15.933], [9.014, 9.401, 17.038], [6.633, 0.864, 11.122], [2.411, 0.26, 15.844], [10.396, 3.138, 14.218], [4.634, 5.544, 14.111], [2.386, 0.55, 17.867], [7.959, 2.552, 20.062], [2.67, 3.856, 14.401], [8.068, 7.814, 13.992], [5.567, 2.747, 19.255]]}, "notes_on_the_results": {"known_limit": "Where our DFT code holds a lanthanide's 4f shell in the core, it uses pslibrary's PAW files with an added f projector. That projector was set by agreement with VASP, so a repeat in VASP isn't wholly independent. "}, "run_times": ["melt and quench of 2 cells with the learned potential PET-MAD, 64 runs (165 atoms): 2,099 to 6,058 s each on 4 vCPUs (AMD EPYC, Intel Xeon).", "r²SCAN relaxation in our DFT code, 128 runs (165 atoms): 140 to 911 s each on 16 vCPUs (AMD EPYC, Intel Xeon).", "HSE06 single point in our DFT code, 4 runs (165 atoms): 481 to 736 s each on 16 vCPUs (AMD EPYC)."]}